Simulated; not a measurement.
{"formula": "Sr2(OH)2ICl", "space_group": "P3m1", "property": "effective masses", "method": {"name": "r²SCAN without spin–orbit coupling or phonons, as the bare bands' conductivity masses, averaged over each edge's carriers at 300 K", "program": "The DFT code and BoltzTraP2 26.3.1", "known_error": "In our tests against HSE06 with spin–orbit coupling, r²SCAN's mean masses were 8% off for the electrons of 12 semiconductors and 13% off for the holes of nine, which were mostly too light."}, "notes": ["A carrier's mass is the harmonic mean over directions.", "The distance to the next band is the least at one k-point, among the states within 0.1 eV of the edge.", "Spin–orbit coupling on its heavy atoms can change the masses markedly.", "Values are capped at 50 mₑ. A heavier mass is only rough, and the interpolation's noise can make it far too light.", "The remaining notes are on the crystal's structure and ground state.", "The gap in r²SCAN is typically 20 to 30% too narrow, by our tests.", "With spin–orbit coupling a gap in r²SCAN is usually too narrow, so it needn't be nearer the real one than the gap without."], "structure": {"cell": {"a": 4.219, "c": 10.709}, "sites": [["Sr", "1a", 0, 0, 0], ["Sr", "1b", "1/3", "2/3", 0.459], ["O", "1c", "2/3", "1/3", 0.4019], ["O", "1c", "2/3", "1/3", 0.9421], ["H", "1c", "2/3", "1/3", 0.3116], ["H", "1c", "2/3", "1/3", 0.8517], ["I", "1a", 0, 0, 0.6765], ["Cl", "1b", "1/3", "2/3", 0.1727]], "relaxed_in": "r²SCAN", "starting_structure": "a calculated one from the Open Quantum Materials Database"}, "values": {"electron_mass_mₑ": 0.43, "electron_masses_by_direction_mₑ": {"in the ab plane": 0.46, "along c": 0.38}, "electron_density_of_states_mass_mₑ": 0.42, "effective_density_of_conduction_states_at_300_K_per_cm3": 6.9e+18, "conduction_bottom_at": "Γ", "distance_to_the_next_conduction_band_eV": 1.24, "hole_mass_mₑ": 1.6, "hole_masses_by_direction_mₑ": {"in the ab plane": 1.0, "along c": "over 50"}, "hole_density_of_states_mass_mₑ": 4.0, "effective_density_of_valence_states_at_300_K_per_cm3": 2e+20, "valence_top_at": "A", "distance_to_the_next_valence_band_eV": 0.0}, "ground_state": {"method": "r²SCAN", "program": "dft", "energy_above_hull_meV_per_atom": 15, "magnetic_order": "none"}, "notes_on_the_results": {"notes": ["The valence band comes within 0.02 eV of its top at Γ too.", "Holes, whose edge lies at A: 1.04 mₑ in the ab plane and 23000 along c, with a harmonic mean of 1.55. Their band comes within 0.02 eV of that edge at Γ, where the gap counts as direct. Their density-of-states mass, with all bands and valleys, is 4.04 mₑ. Two bands meet at the edge, to within 5 meV."]}, "run_times": {"this_property": ["r²SCAN single point with band energies, 4 runs (8 atoms, 72 k-points): from 5 s (bands at 1 k-point) to 29 s (bands at 87 k-points) on 4 vCPUs (Intel Xeon), summing to 66 s.", "r²SCAN single point with band energies, 2 runs (8 atoms, 72 k-points, bands at 320 k-points): 15 s each on 16 vCPUs (Intel Xeon).", "BoltzTraP2, band interpolation and Boltzmann transport (8 atoms, 3 bands, 218 irreducible k-points): 3 s on 4 vCPUs (AMD EPYC).", "Together these used 13 vCPU-minutes."]}}